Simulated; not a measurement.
{"formula": "Ba2IrCu", "space_group": "R3m", "property": "phonon-limited electrical resistivity", "method": {"name": "Harmonic phonons and their coupling to the electrons by linear response in PBEsol, with spin–orbit coupling, and then the Boltzmann equation, whose result our own script scales to the converged plasma energy", "program": "dft", "known_error": "In our tests on 16 heavy metals it gave 0.6 to 1.3 times the measured resistivities, and typically 0.85 times."}, "notes": ["The mesh of phonons stands for a supercell 13 Å wide. The electrons' smearing of 0.4 eV, with which the phonons were calculated, can hide a weak charge-density wave. For the sums over the Fermi surface, the phonons and their coupling were interpolated onto a much denser mesh.", "The resistivity that is given without an axis is the inverse of the conductivity's mean over directions, the mean free path is a mean too, and the plasma energy a root mean square.", "In our tests on 19 superconductors, which were without spin–orbit coupling, λ in PBEsol missed the value inferred from experiment by a factor of 1.4 on average.", "It's in PBEsol since we don't run r²SCAN's linear response with spin–orbit coupling."], "caution": "Some of these results are doubtful; see the notes after them.", "values": {"resistivity_300K_microohm_cm": 30, "resistivity_by_axis_300K_microohm_cm": {"a": 44, "c": 18}, "resistivity_rise_300K_percent_per_K": 0.34, "resistivity_77K_microohm_cm": 6.4, "resistivity_of_8nm_wire_along_best_of_three_axes_300K_microohm_cm": 40, "current_weighted_mean_free_path_300K_nm": 23, "drude_lifetime_300K_fs": 46, "electronic_thermal_conductivity_by_wiedemann_franz_300K_W_per_m_K": 25, "plasma_energy_eV": 1.9, "plasma_energy_by_axis_eV": {"a": 1.5, "c": 2.5}, "root_mean_square_fermi_speed_1e6_m_per_s": 0.37, "states_of_both_spins_at_fermi_level_per_eV_per_atom": 0.34, "electron_phonon_coupling_lambda": 0.09, "transport_electron_phonon_coupling": 0.09, "phonon_energy_below_which_half_of_the_transport_coupling_lies_meV": 8.7, "phonon_energy_below_which_half_of_the_resistivity_at_77K_lies_meV": 7.8}, "structure": {"cell": {"a": 4.36, "c": 25.035}, "sites": [["Ba", "3a", 0, 0, 0], ["Ba", "3a", 0, 0, 0.1615], ["Ir", "3a", 0, 0, 0.4141], ["Cu", "3a", 0, 0, 0.7475]], "relaxed_in": "r²SCAN+rVV10", "starting_structure": "a calculated one from the Open Quantum Materials Database"}, "ground_state": {"method": "r²SCAN+rVV10", "program": "dft", "energy_above_hull_meV_per_atom": 26, "magnetic_order": "none"}, "notes_on_the_results": {"notes": ["The values aren't for the structure given, but for the one to which it relaxes again in PBEsol without dispersion forces or spin–orbit coupling, where its volume is 2.5% smaller.", "In μΩ cm, the resistivity is 1207 times the transport coupling, λ_tr, over the square of the plasma energy in eV, times 0.99 for how fully 300 K excites the phonons, and times 0.96 for the rest: the current favours the states that scatter least, and the bands change within kT of the Fermi level. The rise with temperature and the value at 77 K are by Ziman's formula, which at 77 K lay 10 to 80% above the full Boltzmann equation in our tests.", "The wire is a square one along c, the best of three directions at right angles, whose walls scatter every electron diffusely. Wires in other directions may differ: in our two tests on cubic metals, they gave up to 7% more in NiAl, and about twice as much in ReO₃.", "The mean free path isn't scaled to the converged plasma energy, and its convergence with the mesh for the Fermi surface wasn't checked. With an eighth of the points on the mesh for the Fermi surface, the resistivity comes out within 1%, and the wire's differs by under 1%. The full mesh's density of states is within 3% of the converged one. The phonons' own mesh wasn't refined. At q = (0, 0, 1.5) and q = (0.5, 0, 0.5) in the reciprocal axes of the cell that is given, where a distortion would double the primitive cell, the phonons are merely interpolated, so an instability there could be missed."]}, "run_times": {"this_property": ["PBEsol single point (4 atoms, 81 k-points): 5 s on 4 vCPUs (Intel Xeon).", "PBEsol relaxation (4 atoms, 338 k-points, 6 steps): 19 s on 4 vCPUs (Intel Xeon).", "PBEsol relaxation (4 atoms, 1,728 k-points, 5 steps): 34 s on 16 vCPUs (Intel Xeon).", "PBEsol+SOC DFPT electron–phonon coupling with its ground state, Boltzmann resistivity and Eliashberg equations (4 atoms, 432 k-points, 16-point q-mesh, 8,192-point fine k- and q-mesh): 16 min on 60 vCPUs (Intel Xeon).", "Together these used 17 vCPU-hours."]}}